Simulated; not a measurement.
{"formula": "ZnTe", "space_group": "P6_3mc", "property": "point defect", "of": {"defect": "interstitial Zn"}, "method": {"name": "DD-RSH-CAM supercell at one k-point, with the atoms held where r²SCAN+rVV10 left them after a search in PBEsol, and corrected for its size", "program": "VASP 6.6.1, with our DFT code for the band gap and the permittivities, and pydefect 0.10.1 for the correction"}, "notes": ["Charges from +2 to 0 were calculated, in a supercell of 112 atoms whose images lie 11.4 Å apart. There, at one mean-value k-point, away from Γ, VASP relaxed nine defect structures with PBEsol, and then, with r²SCAN+rVV10, the best at each charge that the defect held. A relaxation stops, often at its first step in the second functional, once it is predicted to gain under 4 meV more in the first or 8 meV in the second, and that gain is counted. One that runs out of steps may have up to 50 meV left. The size correction (after Kumagai and Oba) uses a static permittivity of 10.2 to 10.3 by axis.", "Each charge's spin was chosen at a k-point that splits degenerate levels, and in PBEsol unless another came close there, so a higher one may be the true one. Only its likeliest places were calculated, so a lower one may have been missed. Only the nearest neighbours are listed, so longer bonds may be left out.", "The remaining notes are on the crystal's structure and ground state.", "A crystal with this formula and space group has been made, but this one began from another, predicted structure, and needn't have the same arrangement of atoms.", "The gap in r²SCAN+rVV10 is typically 20 to 30% too narrow, by our tests.", "With spin–orbit coupling a gap in r²SCAN+rVV10 is usually too narrow, so it needn't be nearer the real one than the gap without."], "caution": "Some of these results are doubtful; see the notes after them.", "values": {"host_band_gap_eV": 2.81, "stable_charges": [2, 1, 0], "further_charges_may_be_stable": true, "transition_levels": [{"charges": "+2/+1", "above_valence_band_eV": 1.22, "below_conduction_band_eV": 1.59}, {"charges": "+1/0", "above_valence_band_eV": 1.45, "below_conduction_band_eV": 1.37}]}, "structure": {"cell": {"a": 4.297, "c": 28.127}, "sites": [["Zn", "2a", 0, 0, 0], ["Zn", "2b", "1/3", "2/3", 0.1248], ["Zn", "2b", "1/3", "2/3", 0.3752], ["Zn", "2b", "1/3", "2/3", 0.7499], ["Te", "2a", 0, 0, 0.0936], ["Te", "2b", "1/3", "2/3", 0.2184], ["Te", "2b", "1/3", "2/3", 0.4687], ["Te", "2b", "1/3", "2/3", 0.8438]], "relaxed_in": "r²SCAN+rVV10", "starting_structure": "a guess, made by putting other elements into another crystal's structure, and relaxing or resizing it with learned potentials"}, "ground_state": {"method": "r²SCAN+rVV10", "program": "our DFT code", "energy_above_hull_meV_per_atom": 0, "magnetic_order": "none"}, "notes_on_the_results": {"notes": ["VASP then ran DD-RSH-CAM on three of the defect's structures and on the perfect cell, with the atoms held. Those are the states that were stable in r²SCAN or might become so, and the hybrid hasn't tested any other charge. The valence-band top is the perfect cell's highest level, moved by r²SCAN's step from its k-point to the true top, and the gap of 2.8 eV is DD-RSH-CAM's by our DFT code. These values leave out spin–orbit coupling, which narrows the ground state's gap by 0.27 eV. DD-RSH-CAM's share of exact exchange falls from 100% at short range to 13% at long range, which is the inverse of the crystal's electronic permittivity, and is half way between at 0.4 Å.", "As the Fermi level rises through the gap, the defect's charge goes from +2 to +1, then 0. (+2/+1) lies 1.22 eV above the valence-band top and 1.59 eV below the conduction-band bottom. (+1/0) lies 1.45 eV above the valence-band top and 1.37 eV below the conduction-band bottom. No negative state was found to be stable in the gap.", "Counting from the valence-band top, the study from r²SCAN+rVV10's energies, in HSE06's gap of 2.3 eV, has (+2/+1) at 0.84 eV; (+1/0) at 1.02 eV. That puts (+2/+1) 1.48 eV and (+1/0) 1.31 eV below HSE06's conduction-band bottom.", "At a charge of +2, it has 4 Te at 2.65 to 2.69 Å and 6 Zn at 3.10 to 3.19 Å. At a charge of +1, with one unpaired electron and 42% of the atoms' spin on one Zn, it has 3 Zn at 2.79 Å and 6 Te at 2.92 to 3.23 Å. At a charge of 0, it has 3 Zn at 2.73 Å and 6 Te at 2.97 to 3.29 Å.", "No run was made at a negative charge, since the search stops where PBEsol shows no level of the defect's own for more electrons, so such a state isn't ruled out.", "The charge +1 is stable by only 0.11 eV, which is within this method's error, so it may not be stable at all.", "Another form of this crystal is 1 meV per atom lower, so this one may be unstable to a distortion that this supercell can't hold."], "on_the_method": {"known_error": "This sort of defect wasn't checked systematically, but donors' levels deeper than 0.1 eV were 0.4 eV from measured ones on average, and anion vacancies' 0.2 eV."}}, "run_times": {"this_property": ["Our DFT code, r²SCAN DFPT permittivity and Born charges with their ground state (16 atoms, 49 k-points, 200-point k-mesh for the density and further k-points of its own for the field's response): 2.0 min on 16 vCPUs (AMD EPYC).", "Our DFT code, RPA@r²SCAN dielectric matrix at one q-point with its ground state (16 atoms, 4 k-points, 1,876 empty bands, 150 eV screening cutoff): 1.9 min on 16 vCPUs (Intel Xeon).", "Our DFT code, DD-RSH-CAM single point (16 atoms, 27 k-points): 1.7 min on 16 vCPUs (Intel Xeon).", "Our DFT code, DD-RSH-CAM's screened stand-in single point with band energies (16 atoms, 27 k-points, bands at 1 k-point): 3.0 min on 16 vCPUs (Intel Xeon).", "Our DFT code, r²SCAN single point, 2 runs (16 atoms): 14 s (27 k-points) and 42 s (162 k-points) on 4 vCPUs (AMD EPYC).", "Our DFT code, r²SCAN single point with band energies (16 atoms, 27 k-points, bands at 32 k-points): 18 s on 16 vCPUs (AMD EPYC).", "Our DFT code, r²SCAN single point with band energies (16 atoms, 27 k-points, bands at 3 k-points): 12 s on 4 vCPUs (AMD EPYC).", "Our DFT code, HSE06 single point with band energies (16 atoms, 27 k-points, bands at 1 k-point): 2.3 min on 16 vCPUs (Intel Xeon).", "Our DFT code, r²SCAN single point with band energies (16 atoms, 49 k-points, bands at 4 k-points): 15 s on 4 vCPUs (Intel Xeon).", "Our DFT code, r²SCAN DFPT Γ-point phonons, permittivity and Born charges with their ground state (16 atoms, 49 k-points, 200-point k-mesh for the density and further k-points of its own for the field's response): 2.6 min on 16 vCPUs (Intel Xeon).", "pydefect, finite-size charge corrections, 10 runs: 2 to 4 s each on 4 vCPUs (AMD EPYC), summing to 30 s.", "Its runs, timed or not, include those on the perfect crystal, and the semilocal search for the defect's structures."]}}